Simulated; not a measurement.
{"capacitor": "A film of polar (Pca2₁) Hf₀.₅Zr₀.₅O₂ (111), 6 cation planes thick, at the polar bulk's lattice, between Rh(111) electrodes, with 1/2 O added for each outermost cation at the top face", "model": "It's a periodic stack at 0 K, which starts as one domain with abrupt, coherent interfaces, though the search may move their outermost anions. One slab of the electrode joins the film's top to the next image's bottom, which shorts the capacitor. The cell's area is 45.3 Å², each plane has 4 of the film's cations, and the electrodes are strained onto it. The alloy is one ordered arrangement, with the same composition in every layer, so its gap can differ from a random alloy's. Unless a change is named, the film starts stoichiometric, with each face ending in a whole plane of O, one for each outermost cation. Its polar axis is at about 55° to its normal. Polarisation is counted from the cubic fluorite's, with every O kept between its two planes of cations.", "method": "Plane-wave PAW DFT in VASP 6.6.1 at 520 eV, with 4 irreducible k-points, Gaussian smearing of 0.15 eV and no spin. For each face the learned potential PET-MAD proposed structures, from a basin-hopping search of the registry and the outermost atoms' places, at one orientation of the electrode. Where it found several low ones, they were ranked by three DFT steps each, in a film of 4 cation planes whose middle was held as in the bulk. The whole stack's atoms and its third cell vector were then relaxed in r²SCAN+rVV10, with PET-MAD proposing the steps. Every other method is a single point on that structure. A barrier is the distance from the Fermi level to the film's band edge, extrapolated to its outermost cations along the straight line of the electrostatic potential at its middle's atoms, whose slope is the field. In a polar (001) fluorite that line is fitted with a tail from each face, which falls to 31% a plane, so its field is the one that the middle would have without the faces' distortions. r²SCAN+rVV10's edges are those of a crystal that repeats the film's middle, on a Γ-centred mesh and without spin–orbit coupling. Each other method's edges are those, moved by its difference from r²SCAN+rVV10 in the bulk. r²SCAN+rVV10, PBEsol, LDA and RPBE, whose gaps are too small, are each self-consistent in the whole stack, as is TASK, whose gap is wider. The values with HSE06's edges keep r²SCAN+rVV10's potential and Fermi level in the stack. The polarisation is the Berry phase of the crystal that repeats the middle, and the displacement field adds the electrons' response to the film's field, by PBEsol's optical permittivity. A layer's offset is null where it lacks a fifth or more of the bulk's anions. A contact is a pair within 1.2 times the sum of its covalent radii, and isn't a bond where anions lie between two metals.", "known_errors": "These ideal interfaces miss our marks against measured ones, which are rough, oxidised and full of defects. Our 52 barriers with HSE06's edges are a mean of 0.6 eV (28%) off, counting three that we couldn't calculate as wholly wrong, and their changes between electrodes 0.47 eV (94%), with 71% of signs right. In GaN the Fermi level always came out too near the valence band, by up to 1.2 eV. In our own tests, HSE06 in the whole stack differed from its edges alone by a mean of 0.15 eV, and by up to 0.7 (25%). An electrode twice as thick moved two stacks' barriers by up to 0.07 eV (3%), and Quantum ESPRESSO matched VASP's PBEsol barriers to a mean of 0.01 eV (under 1%). The barriers' changes on switching also miss our mark. Eight are a mean of 0.7 eV (130%) from measured ones, which is worse than guessing no change. SrRuO₃'s screening length on BaTiO₃ is 2.1 and 3.4 times two measured ones. An electrode twice as thick moved two stacks' changes by 0.05 eV (14 and 10%). The four built-in voltages that we checked against measurements were a mean of 1.3 V (about 190%) off, and two had the wrong sign. These energies have no measured values to be checked against. Faces of nearly the same energy can have very different barriers, and the search can miss a lower one. Between HfO₂, Hf₀.₅Zr₀.₅O₂ and ZrO₂ on one electrode, beyond the usual shift between those films, 30% of the barriers differed by over 0.25 eV (14% of their mean), and the worst by 2.5 eV, which can reverse the change on switching. So such a difference may come from the face that was found, and not from the film or electrode.", "numerical_checks": {"polarised_upwards": "The relaxation took 6 DFT points, and left a largest force of 0.022 eV/Å. A single point with spin ended with no moment over 0.05 µB. A finer k-mesh moves PBEsol's barriers by up to 0.009 eV (0.2% of its gap), and the voltage across the film from 0.572 to 0.571 V (by 0%).", "polarised_downwards": "The relaxation took 4 DFT points, and left a largest force of 0.023 eV/Å. A single point with spin ended with no moment over 0.05 µB. A finer k-mesh moves PBEsol's barriers by up to 0.006 eV (0.2% of its gap), and the voltage across the film from 0.362 to 0.360 V (by 0%)."}, "the_film's_bulk": {"lattice": "stress-free", "atoms_in_its_cell": 12, "that_cell's_r²SCAN+rVV10_edges_A": [5.245, 5.035, 5.057], "angles_deg": [90.0, 90.0, 90.0], "gaps_eV": {"r²SCAN+rVV10": 4.59, "PBEsol": 4.03, "LDA": 3.97, "RPBE": 4.14, "TASK": 5.33, "HSE06": 5.75}, "the_polar_phase's_r²SCAN+rVV10_polarisation_across_the_film_uC_per_cm2": 31.9, "its_PBEsol_optical_permittivity": 5.31}, "the_electrodes": {"crystal": "fcc Rh", "face": "Rh(111)", "r²SCAN+rVV10_bulk_a_b_c_A": [3.795, 3.795, 3.795], "principal_strains_to_fit_the_film_percent": [3.2, 0.5], "atomic_planes": 5, "atoms_in_its_first_plane": {"Rh": 7}}, "on_switching": {"about": "Each polarity has its own lowest interfaces, so these include any change in their bonding or registry, which a real electrode may not follow. The effective screening length is ε₀ times the barrier's change over the displacement field's, and is negative where that bonding outweighs the imperfect screening.", "the_bottom_electrode": {"electron_barrier_with_the_polarisation_pointing_away_less_towards_it_eV": {"r²SCAN+rVV10": -0.02, "PBEsol": -0.03, "LDA": -0.02, "RPBE": -0.02, "TASK": -0.01, "the_methods_agree_in_sign": "too close to tell", "PBEsol_on_a_finer_k-mesh": -0.03}, "r²SCAN+rVV10_effective_screening_length_A": -0.003}, "the_top_electrode": {"electron_barrier_with_the_polarisation_pointing_away_less_towards_it_eV": {"r²SCAN+rVV10": -0.19, "PBEsol": -0.18, "LDA": -0.18, "RPBE": -0.18, "TASK": -0.2, "the_methods_agree_in_sign": "yes", "PBEsol_on_a_finer_k-mesh": -0.18}, "r²SCAN+rVV10_effective_screening_length_A": -0.024}, "built-in_voltage_as_the_top's_electron_barrier_less_the_bottom's_interpolated_to_no_displacement_field_V": {"r²SCAN+rVV10": 0.51, "PBEsol": 0.44, "LDA": 0.44, "RPBE": 0.45, "TASK": 0.58, "the_methods_agree_in_sign": "yes"}, "mean_of_the_two_electron_barriers_upwards_less_downwards_eV": {"r²SCAN+rVV10": 0.08, "PBEsol": 0.07, "LDA": 0.08, "RPBE": 0.08, "TASK": 0.09, "the_methods_agree_in_sign": "yes"}, "energy_polarised_upwards_less_downwards_J_per_m2": {"the_methods_agree_in_sign": "yes", "PBEsol_on_a_finer_k-mesh": -0.4}}, "what_the_change_does": {"about": "These are against the same capacitor with no change. The changed face was searched afresh, so they include any change in its reconstruction or registry, which can outweigh a small change's own effect. The O comes from O₂ at 0 K, with no zero-point energy or correction of the molecule's binding.", "without_the_change": "It stays polar, with 105% of the bulk's polarisation across its middle.", "polarised_upwards": {"outcome": "It stays polar, with 128% of the bulk's polarisation across its middle.", "shift_of_the_top's_electron_barrier_eV": {"r²SCAN+rVV10": 0.68, "PBEsol": 0.6, "LDA": 0.61, "RPBE": 0.62, "TASK": 0.77, "the_methods_agree_in_sign": "yes"}, "energy_of_the_change_eV_for_each_atom_added": {"r²SCAN+rVV10": -2.61, "PBEsol": -2.32, "LDA": -2.73, "RPBE": -1.77, "the_methods_agree_in_sign": "yes", "PBEsol_on_a_finer_k-mesh": -2.31}}, "polarised_downwards": {"outcome": "It stays polar, with 83% of the bulk's polarisation across its middle.", "shift_of_the_top's_electron_barrier_eV": {"r²SCAN+rVV10": 0.6, "PBEsol": 0.51, "LDA": 0.51, "RPBE": 0.52, "TASK": 0.67, "the_methods_agree_in_sign": "yes"}, "energy_of_the_change_eV_for_each_atom_added": {"r²SCAN+rVV10": -1.88, "PBEsol": -1.68, "LDA": -2.08, "RPBE": -1.24, "the_methods_agree_in_sign": "yes", "PBEsol_on_a_finer_k-mesh": -1.74}}}, "polarised_upwards": {"outcome": "It stays polar, with 128% of the bulk's polarisation across its middle.", "between_the_outermost_cation_planes_A": 14.69, "barriers_at_the_bottom_and_top_eV": {"HSE06's edges on r²SCAN+rVV10's line-up": {"for_electrons": [2.62, 3.26], "for_holes": [3.14, 2.5]}, "r²SCAN+rVV10": {"for_electrons": [2.2, 2.84], "for_holes": [2.4, 1.76]}, "PBEsol": {"for_electrons": [1.9, 2.48], "for_holes": [2.13, 1.56]}, "LDA": {"for_electrons": [1.86, 2.43], "for_holes": [2.12, 1.56]}, "RPBE": {"for_electrons": [1.98, 2.56], "for_holes": [2.18, 1.59]}, "TASK": {"for_electrons": [2.61, 3.32], "for_holes": [2.72, 2.01]}, "PBEsol_on_a_finer_k-mesh": {"for_electrons": [1.91, 2.48], "for_holes": [2.12, 1.55]}}, "upward_field_in_the_film_MV_per_cm": {"r²SCAN+rVV10": 4.4, "PBEsol": 3.9, "LDA": 3.9, "RPBE": 4.0, "TASK": 4.8}, "r²SCAN+rVV10_in_the_middle": {"upward_polarisation_of_its_structure_at_no_field_uC_per_cm2": 40.9, "upward_displacement_field_uC_per_cm2": 43.0, "strain_across_the_film_percent": -0.2}, "r²SCAN+rVV10_cation_planes_from_the_bottom": {"height_A": [0.0, 2.96, 5.91, 8.85, 11.79, 14.69], "cations'_offset_above_their_layer's_anions_A": [0.17, 0.21, 0.21, 0.2, 0.21, 0.25], "that_offset_in_the_bulk_A": [0.17, 0.17, 0.17, 0.17, 0.17, 0.17], "states_at_the_Fermi_level_per_eV_and_cation": [0.043, 0.0027, 0.00012, 9.5e-05, 0.0017, 0.031], "nearest_phase_of_each_layer": ["polar upwards", "polar upwards", "polar upwards", "polar upwards", "polar upwards", "polar upwards, but distorted"], "cations'_mean_Bader_charge_e": [2.6, 2.67, 2.67, 2.67, 2.67, 2.62]}, "r²SCAN+rVV10_interfaces": {"bottom": {"outermost_cations_to_the_electrode's_first_plane_A": 2.89, "that_plane's_buckling_A": 0.17, "outermost_non-metals'_heights_beyond_those_cations_A": {"O": [0.75, 0.76, 0.86, 1.01]}, "contacts_from_the_film_to_the_electrode": [{"pair": "O–Rh", "per_nm2": 11.0, "shortest_and_mean_A": [1.97, 2.16]}, {"pair": "Zr–Rh", "per_nm2": 17.7, "shortest_and_mean_A": [2.96, 3.47]}, {"pair": "Hf–Rh", "per_nm2": 15.5, "shortest_and_mean_A": [2.96, 3.4]}], "Bader_charge_of_the_electrode's_nearer_half_e_per_nm2": 1.13, "outermost_non-metals'_mean_Bader_charges_e": {"O": -1.22}, "search": "PET-MAD relaxed 192 structures, and DFT tried 3. In J/m² over the chosen one they had 0.00, 0.00, 0.14 in r²SCAN+rVV10, roughly, and 0.00, 0.00, 0.11 on PET-MAD."}, "top": {"outermost_cations_to_the_electrode's_first_plane_A": 2.93, "that_plane's_buckling_A": 0.23, "outermost_non-metals'_heights_beyond_those_cations_A": {"O": [-0.76, 0.78, 0.85, 0.94, 1.33, 1.34]}, "contacts_from_the_film_to_the_electrode": [{"pair": "O–Rh", "per_nm2": 15.5, "shortest_and_mean_A": [1.98, 2.13]}, {"pair": "Hf–Rh", "per_nm2": 15.5, "shortest_and_mean_A": [2.89, 3.47]}, {"pair": "Zr–Rh", "per_nm2": 13.3, "shortest_and_mean_A": [3.17, 3.35]}], "the_film_is_reconstructed_here": "Its atoms under the outermost cations lie up to 0.5 Å from the bulk's sites.", "Bader_charge_of_the_electrode's_nearer_half_e_per_nm2": 2.55, "outermost_non-metals'_mean_Bader_charges_e": {"O": -1.2}, "search": "PET-MAD relaxed 192 structures, and DFT tried 4. In J/m² over the chosen one they had 0.00, 0.01, 0.21, 0.32 in r²SCAN+rVV10, roughly, and 0.00, 0.05, 0.06, 0.15 on PET-MAD."}}, "r²SCAN+rVV10_structure": {"formula": "O50Hf12Zr12Rh35", "cell_A": [[-3.486, 6.227, 0.0], [-7.27, 0.0, 0.0], [2.562, -2.543, 29.144]], "only_these_atoms_are_printed": "those from 0.7 Å inside the outermost cations' planes to 3.7 Å outside", "atoms_x_y_z_A": "Rh -5.69 2.98 -2.96; Rh -7.76 4.73 -2.95; Rh -3.68 1.21 -2.93; Rh -8.34 2.03 -2.87; Rh -6.22 0.37 -2.85; Rh -3.14 3.87 -2.84; Rh -5.19 5.60 -2.79; O -7.80 4.44 -1.01; O -1.07 1.60 -0.86; O -3.27 4.17 -0.76; O -5.61 1.05 -0.75; O -5.46 5.32 -0.44; Hf -3.52 6.17 -0.13; Zr -5.18 3.16 -0.05; Zr -7.34 6.19 -0.01; Hf -8.93 3.21 0.19; O -3.48 1.98 0.50; O -5.00 5.48 14.14; Hf -6.73 4.34 14.57; Zr -3.18 4.33 14.62; Zr -0.93 1.34 14.69; Hf -4.69 1.37 14.88; O -6.63 0.11 15.46; O -2.71 1.87 15.54; O -4.87 3.41 15.63; O -7.60 3.00 16.02; O -7.45 5.74 16.03; Rh -3.51 6.03 17.49; Rh -4.23 3.39 17.59; Rh -2.20 1.58 17.59; Rh -8.78 4.18 17.61; Rh -6.16 5.21 17.65; Rh -4.72 0.65 17.68; Rh -6.75 2.44 17.72"}}, "polarised_downwards": {"outcome": "It stays polar, with 83% of the bulk's polarisation across its middle.", "between_the_outermost_cation_planes_A": 14.74, "barriers_at_the_bottom_and_top_eV": {"HSE06's edges on r²SCAN+rVV10's line-up": {"for_electrons": [2.65, 3.08], "for_holes": [3.08, 2.65]}, "r²SCAN+rVV10": {"for_electrons": [2.22, 2.65], "for_holes": [2.34, 1.91]}, "PBEsol": {"for_electrons": [1.94, 2.3], "for_holes": [2.06, 1.7]}, "LDA": {"for_electrons": [1.88, 2.25], "for_holes": [2.06, 1.7]}, "RPBE": {"for_electrons": [2.0, 2.37], "for_holes": [2.11, 1.74]}, "TASK": {"for_electrons": [2.62, 3.13], "for_holes": [2.68, 2.17]}, "PBEsol_on_a_finer_k-mesh": {"for_electrons": [1.94, 2.3], "for_holes": [2.06, 1.7]}}, "upward_field_in_the_film_MV_per_cm": {"r²SCAN+rVV10": 2.9, "PBEsol": 2.5, "LDA": 2.5, "RPBE": 2.5, "TASK": 3.4}, "r²SCAN+rVV10_in_the_middle": {"upward_polarisation_of_its_structure_at_no_field_uC_per_cm2": -26.3, "upward_displacement_field_uC_per_cm2": -25.0, "strain_across_the_film_percent": 0.1}, "r²SCAN+rVV10_cation_planes_from_the_bottom": {"height_A": [0.0, 2.93, 5.89, 8.84, 11.79, 14.74], "cations'_offset_above_their_layer's_anions_A": [-0.2, -0.15, -0.15, -0.15, -0.14, -0.15], "that_offset_in_the_bulk_A": [-0.17, -0.17, -0.17, -0.17, -0.17, -0.17], "states_at_the_Fermi_level_per_eV_and_cation": [0.07, 0.004, 0.00018, 8.5e-05, 0.0013, 0.022], "nearest_phase_of_each_layer": ["polar downwards, but distorted", "polar downwards", "polar downwards", "polar downwards", "polar downwards", "polar downwards"], "cations'_mean_Bader_charge_e": [2.55, 2.67, 2.67, 2.68, 2.68, 2.65]}, "r²SCAN+rVV10_interfaces": {"bottom": {"outermost_cations_to_the_electrode's_first_plane_A": 2.77, "that_plane's_buckling_A": 0.18, "outermost_non-metals'_heights_beyond_those_cations_A": {"O": [-0.17, 0.64, 0.76, 0.8]}, "contacts_from_the_film_to_the_electrode": [{"pair": "O–Rh", "per_nm2": 6.6, "shortest_and_mean_A": [2.02, 2.06]}, {"pair": "Zr–Rh", "per_nm2": 17.7, "shortest_and_mean_A": [2.89, 3.38]}, {"pair": "Hf–Rh", "per_nm2": 13.3, "shortest_and_mean_A": [2.92, 3.27]}], "Bader_charge_of_the_electrode's_nearer_half_e_per_nm2": -0.93, "outermost_non-metals'_mean_Bader_charges_e": {"O": -1.25}, "search": "PET-MAD relaxed 192 structures, and DFT tried 4. In J/m² over the chosen one they had 0.00, 0.06, 0.10, 0.11 in r²SCAN+rVV10, roughly, and 0.00, 0.01, 0.12, 0.16 on PET-MAD."}, "top": {"outermost_cations_to_the_electrode's_first_plane_A": 3.15, "that_plane's_buckling_A": 0.27, "outermost_non-metals'_heights_beyond_those_cations_A": {"O": [0.35, 0.73, 1.02, 1.41, 1.86, 2.07]}, "contacts_from_the_film_to_the_electrode": [{"pair": "O–Rh", "per_nm2": 19.9, "shortest_and_mean_A": [1.99, 2.08]}, {"pair": "Hf–Rh", "per_nm2": 11.0, "shortest_and_mean_A": [3.08, 3.44]}, {"pair": "Zr–Rh", "per_nm2": 11.0, "shortest_and_mean_A": [3.36, 3.59]}], "Bader_charge_of_the_electrode's_nearer_half_e_per_nm2": 4.4, "outermost_non-metals'_mean_Bader_charges_e": {"O": -1.14}, "search": "PET-MAD relaxed 192 structures, and DFT tried 4. In J/m² over the chosen one they had 0.07, 0.00, 0.06, 0.14 in r²SCAN+rVV10, roughly, and -0.01, 0.00, 0.00, 0.09 on PET-MAD."}}, "r²SCAN+rVV10_structure": {"formula": "O50Hf12Zr12Rh35", "cell_A": [[-3.486, 6.227, 0.0], [-7.27, 0.0, 0.0], [-1.229, 0.282, 29.323]], "only_these_atoms_are_printed": "those from 0.7 Å inside the outermost cations' planes to 3.7 Å outside", "atoms_x_y_z_A": "Rh -8.12 2.15 -2.84; Rh -6.05 0.39 -2.82; Rh -5.46 3.03 -2.80; Rh -2.86 3.93 -2.78; Rh -7.55 4.84 -2.76; Rh -3.42 1.29 -2.72; Rh -4.85 5.77 -2.66; O -5.69 2.82 -0.80; O -7.78 4.57 -0.76; O -4.20 6.09 -0.64; Zr -9.67 4.94 -0.07; Hf -5.85 4.85 -0.07; Zr -7.50 1.94 -0.02; Hf -4.02 1.96 0.16; O -2.12 2.70 0.17; O -5.71 0.72 0.57; O -7.37 4.22 14.13; Hf -1.78 3.01 14.66; Zr -5.58 3.06 14.66; Zr -6.89 6.19 14.77; Hf -7.21 0.05 14.86; O -5.17 0.93 14.87; O -5.08 5.05 15.09; O -7.35 2.04 15.46; O -9.75 4.68 15.76; O -2.66 1.65 16.14; O -7.20 4.96 16.60; O -5.12 2.95 16.80; Rh -3.00 5.34 17.76; Rh -6.31 1.70 17.83; Rh -3.44 2.64 17.83; Rh -1.53 0.94 17.89; Rh -5.66 4.56 17.90; Rh -8.25 3.62 17.97; Rh -4.23 0.02 18.03"}}, "run_times": ["r²SCAN+rVV10 relaxation of the film's bulk crystal in VASP (12 atoms): 830 s on 32 vCPUs (AMD EPYC).", "r²SCAN+rVV10, PBEsol, LDA, RPBE, TASK band edges of the film's bulk crystal in VASP (12 atoms): 117 s on 32 vCPUs (AMD EPYC).", "HSE06 band edges of the film's bulk crystal in VASP (12 atoms): 3,415 s on 32 vCPUs (AMD EPYC).", "r²SCAN+rVV10 Berry phases and PBEsol optical permittivity of the film's bulk crystal in VASP (12 atoms): 938 s on 32 vCPUs (AMD EPYC).", "r²SCAN+rVV10 relaxation of an electrode's bulk crystal in VASP (4 atoms): 387 s on 16 vCPUs (AMD EPYC).", "r²SCAN+rVV10 relaxation and single points of a molecule in VASP (2 atoms): 313 s on 16 vCPUs (AMD EPYC).", "search for an interface's structure with the learned potential PET-MAD, 4 runs (71 to 73 atoms): 302 to 541 s each on 32 vCPUs (AMD EPYC, Intel Xeon).", "first relaxation of a capacitor with the learned potential PET-MAD, 17 runs (83 to 109 atoms): 12 to 28 s each on 8 vCPUs (AMD EPYC, Intel Xeon).", "r²SCAN+rVV10 relaxation of a capacitor in VASP, with steps from PET-MAD, 17 runs (83 to 109 atoms): 942 to 3,363 s each on 32 vCPUs (AMD EPYC, Intel Xeon).", "r²SCAN+rVV10 single point of a capacitor in VASP, with Bader charges by critic2, 3 runs (107 to 109 atoms): 720 to 1,270 s each on 32 vCPUs (AMD EPYC, Intel Xeon).", "PBEsol, LDA, RPBE single points of a capacitor in VASP, 3 runs (107 to 109 atoms): 770 to 1,217 s each on 32 vCPUs (AMD EPYC, Intel Xeon).", "PBEsol single point of a capacitor in VASP, 3 runs (107 to 109 atoms): 571 to 1,068 s each on 32 vCPUs (AMD EPYC, Intel Xeon).", "r²SCAN+rVV10 single point of a capacitor with spin in VASP, 3 runs (107 to 109 atoms): 2,066 to 4,194 s each on 32 vCPUs (AMD EPYC, Intel Xeon).", "TASK single point of a capacitor in VASP, 3 runs (107 to 109 atoms): 729 to 1,129 s each on 32 vCPUs (Intel Xeon).", "r²SCAN+rVV10 band edges and Berry phase of a crystal that repeats the film's middle in VASP, 3 runs (12 atoms): 82 to 97 s each on 32 vCPUs (AMD EPYC, Intel Xeon)."]}